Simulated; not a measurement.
{"subject": "Diffusion of one W adatom on Cu(111) with a quarter monolayer of C", "series": ["Adatoms on Cu(111) with a quarter monolayer of C, in which the adatom changes", "W adatoms on Cu(111), with a quarter monolayer of an adsorbate, in which the adsorbate changes"], "substrate": "The cell has Cu₆₄C₄ and one adatom, in 10.07 × 10.07 Å at 60°, and is 23.0 Å high. It was cut from the fcc crystal (a = 3.561 Å in r²SCAN+rVV10), with close-packed rows along x, and its lowest 32 atoms are held. The added element's arrangement is a chosen model, p(2×2) and begun in the fcc hollows, and wasn't compared with others, such as mixed, clustered or misfitted ones. The clean slab was relaxed in each semilocal method, also from one random shake, which found nothing lower by over 0.02 eV. No other reconstruction was tried, whatever the real face does.", "method": {"r²SCAN+rVV10": "Plane-wave PAW in the DFT code, with a cutoff of 450 eV (the middle of a smooth one), 3 × 3 k-points centred on Γ, Gaussian smearing of 0.15 eV extrapolated to zero, and a dipole correction. Spin is collinear, with a free moment. Each site and saddle is converged to 0.03 eV/Å on DFT's own forces, and each saddle's DFT curvature along its path is negative or nearly zero, unless a doubt says otherwise. Forces had an SCF tolerance of 1e-6 eV an atom, which is looser than the default. Each energy had the default, and the program's search for lower electronic states.", "PBEsol": "Converged in the same way at its own lattice constant (+0.1%), with a cutoff of 420 eV. r²SCAN+rVV10's points didn't give its barriers, so it had a search of its own, from those paths.", "RPBE": "Converged in the same way at its own lattice constant (+3.2%), with a cutoff of 420 eV. Its points began at r²SCAN+rVV10's, and it had no search of its own for other sites or paths.", "search": "The learned potential PET-MAD-S v1.6.0, corrected to this case's 101 r²SCAN+rVV10 points, proposed the structures. From 9 unlike places it found 23 sites and traced 181 paths between sites. Exchange with the surface's atoms isn't covered. Every energy here is DFT's, but which sites a saddle joins, and the stability of each point in other directions, rest on that corrected potential.", "left_out": "The energies have no zero-point or thermal part, and no spin–orbit coupling. The cell is neutral, and the surface has no defects but those named."}, "known_errors": ["No measurement on a strained, capped, alloyed or partly covered metal was compared. Against 87 measured barriers on flat faces, mostly of metals, r²SCAN+rVV10's median error is 26% (0.08 eV), more often too high than too low, which misses our mark of 20%. Between cases that share an adatom or a substrate and differ by over 0.1 eV, it has the right order in 169 of 186 pairs, with a mean error of 47% of the mean difference. The measurements have errors too, and those of different laboratories sometimes differ severalfold. On the 67 that all three have, the median errors are 25% in r²SCAN+rVV10, 26% in PBEsol and 19% in RPBE.", "Against 26 measured adsorption energies of metal atoms, nearly all on metals, r²SCAN+rVV10's median error is 26% (0.53 eV; always guessing the measured median gives 15%), and it binds too strongly in 21. That misses our mark of 10%.", "A harder search from other starts, begun on another potential, was made for 24 random cases of this sort. It changed none of 31 barriers by over 0.03 eV, and 2 more had a value in only one of the searches. Rearranged structures are only met by chance, and it met one over 0.1 eV below the usual search's lowest in 1 of those cases. In one its lowest site was 1.6 eV (20%) higher.", "In 15 random cases on flat metals, two more layers with a finer k-mesh and more vacuum changed barriers by a mean of 0.01 eV (2% of their mean size) and at most 0.03 eV, and adsorption energies by a mean of 0.04 eV (1% or less of their mean size) and at most 0.14 eV. In 1 case the larger cell gave no barrier. In one more the two cells' lowest sites were unlike structures, 2.8 eV apart.", "In 11 random cases on flat metals, a wider cell changed barriers by a mean of 0.01 eV (3% of their mean size) and at most 0.07 eV, and adsorption energies by a mean of 0.04 eV (1% of their mean size) and at most 0.11 eV. In one more the two cells' lowest sites were unlike structures, 1.1 eV apart."], "meanings": "An adsorption energy is from the clean slab and the free atom, and is negative where the atom binds. A barrier for hopping is the highest saddle on the lowest route that was found from the adatom's lowest site to a copy of it, less that site's energy. A structure counts as rearranged, and not as a site, if an atom of the slab has left its place, or if the adatom lies over 2 Å below where it would touch the slab from above (by covalent radii). The capping C isn't counted in that height, so a site may lie between the caps or under them. At a site the C may have moved to the next hollow, but not off the slab.", "doubts": ["Some of these results are doubtful; see the notes after them."], "not_found": ["PBEsol has no barrier for hopping in the easiest direction, as its search ended with no route whose site and highest saddle it had both matched to converged ones.", "The barrier for hopping in the easiest direction isn't given in r²SCAN+rVV10 and RPBE, as r²SCAN+rVV10's lowest route runs below the site from which it starts, by 0.40 eV on the corrected potential, so the atom may be trapped on the way. That route's top lies 1.65 and 1.25 eV above the site.", "The adsorption energy isn't given in r²SCAN+rVV10, PBEsol and RPBE, as the adatom seems to set off a change of the whole top layer, which the clean slab lacks.", "The adsorption energy in the rearranged structure isn't given in r²SCAN+rVV10, as the adatom seems to set off a change of the whole top layer, which the clean slab lacks."], "sites_and_saddles_in_r²SCAN+rVV10": {"lowest site": {"nearest_neighbours_A": "1 C at 1.88, 1 C at 1.93, 1 Cu at 2.56, 1 Cu at 2.57, 1 Cu at 2.65, 1 Cu at 2.67", "height_over_the_clean_slab's_outermost_atom_A": 0.91, "most_displaced_atom_of_the_slab": "C, by 1.79 Å, with its neighbours 1 W at 1.88 Å", "adatom's_Bader_charge_e": 1.06, "adatom's_Hirshfeld_moment_muB": 0.65, "cell's_moment_muB": 0.71, "atoms_around_the_adatom_A": "W 0.00 0.00 0.00; C -0.44 -1.73 -0.60; C -1.01 1.21 -1.10; Cu -1.32 -0.68 -2.08; Cu 1.28 -1.08 -1.95; Cu 0.78 1.62 -1.95; Cu 2.51 0.58 -0.69; Cu -2.83 1.16 -1.89; Cu -2.04 -2.79 -1.15; Cu 0.15 -3.16 -1.85; Cu -1.25 3.09 -1.86; C 2.73 2.10 -1.82"}, "saddle of the hop, whose barrier isn't given": {"energy_over_the_lowest_site_eV": 1.645, "nearest_neighbours_A": "1 C at 1.84, 1 C at 1.86, 1 Cu at 2.56, 1 Cu at 2.65", "height_over_the_clean_slab's_outermost_atom_A": 1.34, "most_displaced_atom_of_the_slab": "C, by 1.55 Å, with its neighbours 1 W at 1.86, 1 Cu at 1.90 Å", "adatom's_Bader_charge_e": 1.05, "adatom's_Hirshfeld_moment_muB": 0.61, "cell's_moment_muB": 0.53, "adatom's_rough_share_of_the_motion_along_the_path": 0.54, "atoms_around_the_adatom_A": "W 0.00 0.00 0.00; C 0.06 1.54 -1.00; C 1.02 -1.16 -1.04; Cu 0.01 -0.01 -2.56; Cu -0.74 -2.19 -1.30; Cu 2.40 -0.08 -2.21; Cu -2.44 -0.32 -2.24; Cu -1.18 2.16 -2.34; Cu 1.18 2.32 -2.34; Cu 1.32 -2.41 -2.43; C -2.47 -2.25 -1.77"}, "other site 1": {"energy_over_the_lowest_site_eV": 0.119, "nearest_neighbours_A": "1 C at 1.85, 1 C at 1.88, 1 Cu at 2.51, 2 Cu at 2.64", "height_over_the_clean_slab's_outermost_atom_A": 1.0, "most_displaced_atom_of_the_slab": "C, by 1.74 Å, with its neighbours 1 Cu at 1.88, 2 Cu at 1.89, 1 Cu at 1.95, 1 Cu at 1.97, 1 Cu at 2.07 Å", "adatom's_Bader_charge_e": 1.06, "adatom's_Hirshfeld_moment_muB": 0.0, "atoms_around_the_adatom_A": "W 0.00 0.00 0.00; C -1.42 0.98 -0.68; C -0.52 -1.70 -0.61; Cu 1.07 -0.90 -2.08; Cu -0.18 1.59 -2.10; Cu -1.50 -0.65 -2.07; Cu 2.10 1.22 -1.56; Cu -0.06 -3.03 -1.97; Cu -2.79 1.40 -1.93; Cu -2.20 -2.78 -1.14; Cu 3.52 -0.85 -2.02"}, "other site 2": {"energy_over_the_lowest_site_eV": 0.282, "nearest_neighbours_A": "1 C at 1.85, 1 C at 1.86, 2 Cu at 2.57, 1 Cu at 2.68, 1 Cu at 2.69", "height_over_the_clean_slab's_outermost_atom_A": 1.03, "most_displaced_atom_of_the_slab": "C, by 1.78 Å, with its neighbours 2 Cu at 1.87, 1 Cu at 1.88, 2 Cu at 1.94, 1 Cu at 2.18 Å", "adatom's_Bader_charge_e": 1.08, "adatom's_Hirshfeld_moment_muB": 0.0, "atoms_around_the_adatom_A": "W 0.00 0.00 0.00; C 1.62 0.68 -0.60; C 0.21 -1.74 -0.60; Cu 0.48 1.30 -2.16; Cu -0.89 -1.07 -2.16; Cu -1.86 1.07 -1.61; Cu 2.20 -1.27 -0.86; Cu 2.91 1.22 -1.92; Cu 0.40 -3.13 -1.92; Cu -0.85 3.38 -2.10; Cu -3.35 -0.96 -2.10"}, "rearranged structure": {"energy_over_the_lowest_site_eV": -1.439, "nearest_neighbours_A": "1 C at 1.88, 1 C at 1.91, 1 C at 1.93, 1 Cu at 2.61, 1 Cu at 2.66, 1 Cu at 2.67", "height_over_the_clean_slab's_outermost_atom_A": 1.15, "most_displaced_atom_of_the_slab": "C, by 2.48 Å, with its neighbours 1 Cu at 1.89, 1 W at 1.93 Å", "adatom's_Bader_charge_e": 1.45, "adatom's_Hirshfeld_moment_muB": 0.0, "atoms_around_the_adatom_A": "W 0.00 0.00 0.00; C -0.21 1.67 -0.84; C -1.44 -0.93 -0.83; C 1.61 -0.61 -0.86; Cu 1.07 0.80 -2.25; Cu -0.08 -1.61 -2.12; Cu -1.54 0.72 -2.06; Cu 3.31 0.33 -1.47; Cu 2.37 -1.71 -2.21; Cu -0.16 2.95 -2.18; Cu -2.69 -1.55 -2.09"}}, "in_the_other_searches": {"PBEsol": {"lowest site": {"nearest_neighbours_A": "2 C at 1.86, 2 Cu at 2.57, 1 Cu at 2.68, 1 Cu at 2.70", "size_of_the_adatom's_moment_muB": 0.0}}}, "clean_surface": {"work_function_eV": {"r²SCAN+rVV10": 5.76, "PBEsol": 5.71, "RPBE": 5.46}, "top_layer's_d_band_centre_from_the_Fermi_level_eV": {"r²SCAN+rVV10": {"Cu": -3.1}}}, "free_atom": {"moment_muB": {"r²SCAN+rVV10": 6.0, "PBEsol": 6.0, "RPBE": 6.0}, "note": "Each is that method's lowest state, while the real atom has 4 unpaired electrons (by ASE's table)."}, "notes_on_the_results": {"doubts": ["The search in PBEsol stopped at its limit of paths or time, with rival routes untraced, so a barrier may be too high.", "r²SCAN+rVV10 converged on a lower minimum than the one given, which the search's last paths don't include, so it may have missed a lower site.", "The search met a structure in which the atom has gone beneath the surface, or displaced or reacted with its atoms, and which is 1.44 eV lower in r²SCAN+rVV10 and 1.85 eV lower in PBEsol. So any barriers are those of a metastable adatom, and the barrier to that structure, which wasn't calculated, may be lower.", "In r²SCAN+rVV10 a path between sites that is lower than the hop leads down into a rearranged structure, on the corrected potential. It wasn't counted as a hop, so the atom may well sink or react before it hops, and no rates are given."]}, "run_times": ["r²SCAN+rVV10 relaxation of a bulk metal in the DFT code (1 atoms): 8 s on 8 vCPUs (AMD EPYC).", "r²SCAN+rVV10 relaxation of a clean slab (68 atoms): 319 s on 16 vCPUs (AMD EPYC).", "search for sites and paths on the learned potential PET-MAD-S v1.6.0 (69 atoms): 1,119 s on 8 vCPUs (AMD EPYC).", "r²SCAN+rVV10 single points that steer the search in the DFT code, 15 runs (69 atoms): 157 to 498 s each on 16 vCPUs (AMD EPYC, AMD EPYC 9755, Intel Xeon).", "search for sites and paths on the learned potential PET-MAD-S v1.6.0, corrected to the DFT points so far, 16 runs (69 atoms): 2,560 to 18,657 s each on 16 vCPUs (AMD EPYC, Intel Xeon).", "r²SCAN+rVV10 points that settle a minimum, and its search for lower states, in the DFT code, 6 runs (69 atoms): 562 to 1,621 s each on 16 vCPUs (AMD EPYC, Intel Xeon).", "r²SCAN+rVV10 points that settle a saddle, and its search for lower states, in the DFT code, 3 runs (69 atoms): 413 to 1,116 s each on 16 vCPUs (AMD EPYC, Intel Xeon).", "r²SCAN+rVV10 single points that steer the search in the DFT code, 6 runs (69 atoms): 12 to 27 s each on one H100.", "r²SCAN+rVV10 points that settle a minimum, and its search for lower states, in the DFT code, 3 runs (69 atoms): 37 to 45 s each on one H100.", "r²SCAN+rVV10 points that settle a saddle, and its search for lower states, in the DFT code, 4 runs (69 atoms): 49 to 97 s each on one H100.", "r²SCAN+rVV10 single point of a clean slab, with the search for lower states, in the DFT code (68 atoms): 460 s on 16 vCPUs (AMD EPYC).", "r²SCAN+rVV10 states of a free atom in the DFT code (1 atoms): 31 s on 8 vCPUs (AMD EPYC).", "r²SCAN+rVV10 single points for the adatom's vibrations in the DFT code, 2 runs (69 atoms): 35 s each on one H100.", "PBEsol relaxation of a bulk metal in the DFT code (1 atoms): 7 s on 8 vCPUs (AMD EPYC).", "PBEsol relaxation of a clean slab, 2 runs (68 atoms): 23 to 349 s each on 16 vCPUs (AMD EPYC, Intel Xeon).", "PBEsol single point of a clean slab, with the search for lower states, in the DFT code (68 atoms): 359 s on 16 vCPUs (Intel Xeon).", "PBEsol states of a free atom in the DFT code (1 atoms): 13 s on 8 vCPUs (AMD EPYC).", "PBEsol points that settle a minimum, and its search for lower states, in the DFT code, 5 runs (69 atoms): 28 to 56 s each on one H100.", "PBEsol points that settle a saddle, and its search for lower states, in the DFT code, 9 runs (69 atoms): 34 to 112 s each on one H100.", "PBEsol single points that steer the search in the DFT code, 20 runs (69 atoms): 10 to 24 s each on one H100.", "RPBE relaxation of a bulk metal in the DFT code (1 atoms): 6 s on 8 vCPUs (AMD EPYC).", "RPBE relaxation of a clean slab, 2 runs (68 atoms): 33 to 490 s each on 16 vCPUs (AMD EPYC, Intel Xeon).", "RPBE single point of a clean slab, with the search for lower states, in the DFT code (68 atoms): 625 s on 16 vCPUs (Intel Xeon).", "RPBE states of a free atom in the DFT code (1 atoms): 13 s on 8 vCPUs (AMD EPYC).", "RPBE points that settle a minimum, and its search for lower states, in the DFT code, 3 runs (69 atoms): 36 to 51 s each on one H100.", "RPBE points that settle a saddle, and its search for lower states, in the DFT code (69 atoms): 45 s on one H100."]}